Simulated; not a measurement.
{"formula": "NaAgPdSe2", "space_group": "Cmc2_1", "property": "band gap", "method": {"name": "HSE06, without phonons or spin–orbit coupling, but for the values that name the coupling", "program": "dft", "known_error": "In our tests on nine compounds of Pd, Pt or Ir without moments, none an oxide, fluoride or chloride, HSE06 missed the measured gap by 0.3 eV on average, either way."}, "notes": ["HSE06's band edges were sought on its k-mesh, at points where the ground state's bands lie at or near their edges, and where its own levels pointed to a narrower gap. So a place that symmetry doesn't fix is usually taken from those bands, and is only rough.", "Coordinates of k are in the reciprocal axes of the conventional cell."], "structure": {"cell": {"a": 3.681, "b": 10.956, "c": 10.366}, "sites": [["Na", "4a", 0, 0.1726, 0], ["Ag", "4a", 0, 0.4403, 0.2275], ["Pd", "4a", 0, 0.1377, 0.3408], ["Se", "4a", 0, 0.2607, 0.718], ["Se", "4a", 0, 0.4563, 0.9675]], "relaxed_in": "r²SCAN", "starting_structure": "a calculated one, made by putting other elements into a structure from the Materials Project or the Crystallography Open Database and relaxing it with the learned potential PET-OMat"}, "values": {"band_gap_eV": 0.53, "gap_type": "indirect", "valence_top_at": "zone-boundary point k = (0, 1, 0)", "conduction_bottom_at": "near k = (0.25, 0.5, 0)", "least_direct_gap_eV": 1.41, "least_direct_gap_at": "near k = (0.25, 0.5, 0)", "band_gap_with_spin_orbit_eV": 0.52}, "ground_state": {"method": "r²SCAN", "program": "dft", "energy_above_hull_meV_per_atom": 20, "band_gap_eV": 0.06, "magnetic_order": "none"}, "notes_on_the_results": {"notes": ["The gap with spin–orbit coupling is HSE06's, less the 0.01 eV that the coupling takes from the gap in r²SCAN on this structure."]}, "run_times": {"this_property": ["HSE06 single point with band energies (10 atoms, 96 k-points, bands at 2 k-points): 76 s on 16 vCPUs (Intel Xeon).", "HSE06 single point (10 atoms, 96 k-points): 44 s on 16 vCPUs (Intel Xeon).", "r²SCAN+SOC single point with band energies (10 atoms, 80 k-points, with a search for the band edges over many further k-points): 45 s on 16 vCPUs (Intel Xeon).", "Together these used 44 vCPU-minutes.", "Of these, the runs added for a study of the band edges with spin–orbit coupling (methods run: r²SCAN+SOC) used 12 vCPU-minutes.", "A calculation may also rest on runs that weren't added for it."]}}